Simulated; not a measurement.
{"formula": "LiBaTl4", "space_group": "Cmcm", "property": "electric field gradients and quadrupole couplings", "method": {"name": "r²SCAN", "program": "dft", "known_error": "In our tests on 74 crystals, 83 quadrupole couplings of various elements lay typically 10% from the measured ones, and within 25% four times in five, though small ones can be far off."}, "notes": ["The gradients are for atoms at rest. Vzz is the tensor's principal value of largest size. A coupling is the size of eQVzz/h, for the isotope's tabulated quadrupole moment Q (Stone, IAEA, INDC(NDS)-0833, 2021). A site's number counts its element's sites in the structure's order.", "Spin–orbit coupling is left out, which can move the gradients at and beside Tl. In our tests it moved some heavy elements' by next to nothing, and Bi's in Bi₂Se₃ by over half.", "We haven't compared a gradient at Tl1, Tl2 and Tl3 with measurement, so the known error doesn't cover it."], "caution": "Some of these results are doubtful; see the notes after them.", "values": {"sites": {"Li": {"Vzz_1e21_V_per_m2": -0.01}, "Ba": {"Vzz_1e21_V_per_m2": -1.35, "asymmetry": 0.44, "isotope": "137Ba", "quadrupole_coupling_size_MHz": 7.69, "highest_NQR_line_MHz": 3.97}, "Tl1": {"Vzz_1e21_V_per_m2": -11.1, "asymmetry": 0.62}, "Tl2": {"Vzz_1e21_V_per_m2": -13.2, "asymmetry": 0.96}, "Tl3": {"Vzz_1e21_V_per_m2": -26.7, "asymmetry": 0.33}}}, "structure": {"cell": {"a": 4.843, "b": 18.396, "c": 7.777}, "sites": [["Li", "4c", 0, 0.2703, 0.25], ["Ba", "4c", 0, 0.6181, 0.25], ["Tl", "4a", 0, 0, 0], ["Tl", "4c", 0, 0.4237, 0.25], ["Tl", "8f", 0, 0.1847, 0.5538]], "relaxed_in": "r²SCAN", "starting_structure": "a calculated one from the Alexandria database"}, "ground_state": {"method": "r²SCAN", "program": "dft", "energy_above_hull_meV_per_atom": 20, "magnetic_order": "none"}, "notes_on_the_results": {"notes": ["At Ba, Tl1, Tl2 and Tl3, a coarser mesh of k-points may change the gradient by up to a quarter, or by 0.04 × 10²¹ V/m² where it is small.", "At Li the asymmetry comes out as 0.25, with Vzz along a, and 7Li's coupling and highest NQR line as 0.014 and 0.007 MHz. Only Vzz is given as a value, and it shows only that the gradient is near zero, since in a metal so small a one may be mostly the k-mesh's noise.", "Where the asymmetry is near 1, Vzz's sign and axis say little."]}, "run_times": {"this_property": ["r²SCAN single point with electric field gradients, 2 runs (12 atoms): 17 s (320 k-points) and 20 s (600 k-points) on 16 vCPUs (Intel Xeon)."]}}